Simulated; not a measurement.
{"formula": "Ti4MnIr3", "space_group": "I4/mmm", "property": "electric field gradients and quadrupole couplings", "method": {"name": "r²SCAN", "program": "dft", "known_error": "These runs use's own PAW data, which differ from the ground state's."}, "notes": ["The gradients are for atoms at rest. Vzz is the tensor's principal value of largest size. A coupling is the size of eQVzz/h, for the isotope's tabulated quadrupole moment Q (Stone, IAEA, INDC(NDS)-0833, 2021). A site's number counts its element's sites in the structure's order.", "Spin–orbit coupling is left out, which can move the gradients at and beside Ir. In our tests it moved some heavy elements' by next to nothing, and Bi's in Bi₂Se₃ by over half."], "caution": "Some of these results are doubtful; see the notes after them.", "values": {"sites": {"Ti": {"Vzz_1e21_V_per_m2": -0.49, "asymmetry": 0.97, "isotope": "49Ti", "quadrupole_coupling_size_MHz": 2.94, "highest_NQR_line_MHz": 0.565}, "Mn": {"Vzz_1e21_V_per_m2": 1.16, "asymmetry": 0.0, "isotope": "55Mn", "quadrupole_coupling_size_MHz": 9.23, "highest_NQR_line_MHz": 2.77}, "Ir1": {"Vzz_1e21_V_per_m2": 21.5, "asymmetry": 0.0, "Vzz_axis": "along c", "isotope": "191Ir", "quadrupole_coupling_size_MHz": 425, "highest_NQR_line_MHz": 213}, "Ir2": {"Vzz_1e21_V_per_m2": -5.05, "asymmetry": 0.0, "Vzz_axis": "along c", "isotope": "191Ir", "quadrupole_coupling_size_MHz": 99.6, "highest_NQR_line_MHz": 49.8}}}, "structure": {"cell": {"a": 4.263, "c": 12.695}, "sites": [["Ti", "8g", 0, 0.5, 0.1203], ["Mn", "2a", 0, 0, 0], ["Ir", "2b", 0, 0, 0.5], ["Ir", "4e", 0, 0, 0.2428]], "relaxed_in": "r²SCAN", "starting_structure": "a calculated one from the Alexandria database"}, "ground_state": {"method": "r²SCAN", "program": "dft", "energy_above_hull_meV_per_atom": 42, "magnetic_order": "none"}, "notes_on_the_results": {"notes": ["By Löwdin's projections in the DFT code, Ir1's d orbitals hold 7.95 electrons, and dxy + dx²−y² − (dxz + dyz)/2 − dz² is −0.07, with z along the axis of Vzz; Ir2's d orbitals hold 8.01 electrons, and dxy + dx²−y² − (dxz + dyz)/2 − dz² is −0.06, with z along the axis of Vzz. These counts move charge from anions to cations, so they compare only between sites with like neighbours, and to about 0.03 electron. A positive imbalance makes Vzz more positive, but uneven p orbitals, which aren't counted, often outweigh it.", "The gradient at Ir1 and Ir2 is less sure than the known error says.", "At Ti and Mn, a coarser mesh of k-points may change the gradient by up to a quarter, or by 0.04 × 10²¹ V/m² where it is small.", "Where the asymmetry is near 1, Vzz's sign and axis say little."]}, "run_times": {"this_property": ["r²SCAN single point with electric field gradients (8 atoms, 4,000 k-points): 58 s on 4 vCPUs (Intel Xeon).", "r²SCAN single point with electric field gradients on a coarser k-mesh as a check (8 atoms, 1,728 k-points): 2.2 min on 4 vCPUs (Intel Xeon).", "r²SCAN single point (8 atoms, 800 k-points): 19 s on 4 vCPUs (AMD EPYC).", "Together these used 14 vCPU-minutes."]}}